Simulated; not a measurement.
{"formula": "BaBi2Sb", "space_group": "C2/m", "property": "relaxed structure and formation energy", "method": {"name": "r²SCAN+rVV10", "program": "dft"}, "notes": ["A learned potential took the relaxation's first steps, and DFT finished it. No distortion of lower symmetry was looked for, except any that an order of spins or orbitals brings, so the crystal may be unstable against one.", "The values with spin–orbit coupling rest on a further run, with no atom moved. All the others leave it out.", "The hull is built from a list of measured and predicted phases of these elements, in the same method. Most of those were relaxed by a learned potential and then loosely by DFT, which in a few left the potential's cell as it was.", "Without spin–orbit coupling, which lowers free atoms of Tl, Pb, Bi and Po, the cohesive energy is too high.", "The states at the Fermi level are averaged over about 0.1 eV.", "The formation energy is relative to bcc Ba, rhombohedral Bi and rhombohedral Sb.", "Our list of phases has no other structure of this formula, so none was compared."], "values": {"formation_energy_eV_per_atom": -0.572, "energy_above_hull_meV_per_atom": 76, "cohesive_energy_eV_per_atom": 3.1, "band_gap_eV": 0.0, "states_at_fermi_level_per_eV_per_atom": 0.37, "unenhanced_sommerfeld_coefficient_mJ_per_K2_per_mol_of_atoms": 0.88, "density_g_per_cm3": 8.04, "volume_Å3_per_atom": 34.94, "magnetic_order": "none", "formation_energy_with_spin_orbit_eV_per_atom": -0.577, "band_gap_with_spin_orbit_eV": 0.0, "states_at_fermi_level_with_spin_orbit_per_eV_per_atom": 0.44, "dimensions_of_bonding": 3, "is_polar": false, "nearest_neighbours_Å": {"Bi–Bi": 3.16, "Bi–Sb": 3.23, "Ba–Sb": 3.59}, "neighbours": {"Ba": "4 Sb at 3.59 Å, 8 Bi (2 at 3.68, 2 at 3.80 and 4 at 3.96 Å) and 2 Ba at 4.31 Å", "Bi": "2 Bi at 3.16 Å, 2 Sb at 3.23 Å and 4 Ba (1 at 3.68, 1 at 3.80 and 2 at 3.96 Å) [1 more Sb at 3.94 Å]", "Sb": "4 Bi at 3.23 Å and 4 Ba at 3.59 Å"}, "lowest_mixture_of_other_formulas": [{"formula": "BaBiSb", "space_group": "P2_1/m", "share_of_atoms": 0.75, "formation_energy_eV_per_atom": -0.864, "structure_is_by_analogy": true}, {"formula": "Bi", "share_of_atoms": 0.25}], "energy_above_that_mixture_meV_per_atom": 76}, "structure": {"cell": {"a": 12.211, "b": 4.315, "c": 5.73, "beta": 112.19}, "sites": [["Ba", "2a", 0, 0, 0], ["Bi", "4i", 0.2123, 0, 0.6567], ["Sb", "2d", 0, 0.5, 0.5]], "relaxed_in": "r²SCAN+rVV10", "before_relaxation": {"source": "a calculated one from the Alexandria database", "space_group": "C2/m", "cell": {"a": 12.373, "b": 4.391, "c": 5.741, "beta": 111.39}, "sites": [["Ba", "2a", 0, 0, 0], ["Bi", "4i", 0.2125, 0, 0.6571], ["Sb", "2d", 0, 0.5, 0.5]]}}, "notes_on_the_results": {"notes": ["No lower state came from starting with parallel or opposed spins."], "on_the_method": {"known_error": "On compounds with a large volume per atom in our tests, it missed measured formation enthalpies by 0.06 eV per atom and volumes by 1.7% on average. Its competing phases and elements may have used any of our builds. Put on one zero, their energies agreed within 0.13 meV per atom in nine of ten, but about one magnetic run in fifty ended in another state."}}, "run_times": {"relaxation_and_ground_state": ["The learned potential PET-MAD, first guess at the structure, which DFT may not use (4 atoms): 16 s on 4 vCPUs (AMD EPYC).", "r²SCAN+rVV10 single point, 7 runs (4 atoms): from 8 s (243 k-points, light settings) to 17 s (243 k-points, spin-polarised, light settings) on 4 vCPUs (Intel Xeon), summing to 75 s.", "r²SCAN+rVV10 single point, 4 runs (8 atoms, spin-polarised, light settings): from 5 s (120 k-points) to 26 s (128 k-points) on 16 vCPUs, summing to 54 s.", "r²SCAN+rVV10 relaxation, 2 runs (4 atoms): 24 s (315 k-points, 9 steps) and 46 s (1,728 k-points, 7 steps) on 16 vCPUs (Intel Xeon).", "r²SCAN+rVV10 single point with band energies (4 atoms, 360 k-points, bands at 468 k-points): 17 s on 16 vCPUs (Intel Xeon).", "r²SCAN+rVV10 single point with density of states (4 atoms, 1,024 k-points): 11 s on 16 vCPUs (AMD EPYC).", "r²SCAN+rVV10+SOC single point with density of states (4 atoms, 1,024 k-points): 48 s on 16 vCPUs (Intel Xeon).", "Together these used 59 vCPU-minutes."]}}